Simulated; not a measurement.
{"formula": "Ba2Ga2SiO7", "space_group": "P2_1", "property": "surface energy and band edges", "of": {"face": "(1 0 0)", "termination": "half a plane of Ba, with O at 1.19 Å beneath it as cut"}, "method": {"name": "r²SCAN on a slab, with HSE06 for the band edges that are marked so", "program": "dft", "known_error": "In our tests on ten faces, ionisation energies were on average 0.4 eV off in HSE06 and 0.8 in r²SCAN, and up to 1.1 and 1.7 too low (MgO), and seven faces' affinities 0.3 and 0.4 eV off on average, and up to 0.9 and 1.2; the surface energy is untested."}, "notes": ["The band edges are the crystal's own, and leave out the face's states in the gap.", "The cut leaves half of one plane on each side, and a face that ends in a whole plane can have very different values.", "The cut breaks 24.1 Ba–O (2.67 to 3.03 Å) bonds per nm², for the two new faces together.", "The slab is bare and stoichiometric. A learned potential (PET-OMat) chose its cut and starting positions, from which r²SCAN relaxed it, with its middle held. A reconstruction may have been missed.", "The remaining notes are on the crystal's structure and ground state.", "The gap in r²SCAN is typically 20 to 30% too narrow, by our tests."], "caution": "Some of these results are doubtful; see the notes after them.", "structure": {"cell": {"a": 5.602, "b": 8.142, "c": 8.146, "beta": 89.99}, "sites": [["Ba", "2a", 0.0022, 0, 0.0919], ["Ba", "2a", 0.0144, 0.6757, 0.4176], ["Ga", "2a", 0.4751, 0.4773, 0.6082], ["Ga", "2a", 0.4994, 0.3354, 0.2456], ["Si", "2a", 0.4616, 0.1953, 0.8902], ["O", "2a", 0.2064, 0.9796, 0.3869], ["O", "2a", 0.2531, 0.6953, 0.1038], ["O", "2a", 0.3129, 0.6654, 0.6808], ["O", "2a", 0.318, 0.4144, 0.4157], ["O", "2a", 0.3307, 0.2518, 0.0647], ["O", "2a", 0.3386, 0.0158, 0.8441], ["O", "2a", 0.3494, 0.3217, 0.7543]], "relaxed_in": "r²SCAN", "starting_structure": "a guess, made by putting other elements into another crystal's structure, and relaxing or resizing it with learned potentials", "slab": {"atoms": 72, "thickness_A": 16.8, "surface_cell": {"a": 8.14, "b": 8.15, "gamma": 90.0}}}, "values": {"surface_energy_J_per_m2": 1.09, "ionisation_energy_eV": 2.87, "electron_affinity_eV": -1.12, "ionisation_energy_hse06_eV": 3.58, "electron_affinity_hse06_eV": -1.51, "filled_surface_states_above_valence_top_eV": 0.11, "tensile_surface_stress_averaged_over_directions_N_per_m": 0.1, "outer_atoms_move_out_from_slab_middle_A": {"Ba": -0.44}}, "ground_state": {"method": "r²SCAN", "program": "dft", "energy_above_hull_meV_per_atom": 0, "magnetic_order": "none"}, "notes_on_the_results": {"notes": ["Those differ slightly, which adds to the error of any difference between the runs, and can by itself fail a check.", "The slab's lowest empty level lies 1.4 eV below the crystal's conduction band. It isn't counted as a state of the face, since it is bound by under 0.7 eV, if at all, and so probably spreads into the vacuum.", "Another cut of this face gives 0.99 J/m²."]}, "run_times": {"this_property": ["The learned potential PET-OMat, first guess at the structure, which DFT may not use (24 atoms): 15 s on 4 vCPUs (AMD EPYC).", "The learned potential PET-OMat, screening and relaxations of candidate slabs, 4 runs (at most 128 atoms): from 3.6 min (1 face) to 16 min (14 faces) on 16 vCPUs (AMD EPYC), summing to 29 min.", "r²SCAN relaxation in a fixed cell, 9 runs (cell with vacuum): from 24 s (48 atoms, 6 k-points, 7 steps) to 3.1 min (144 atoms, 4 k-points, 10 steps) on 16 vCPUs (AMD EPYC), summing to 8.0 min.", "r²SCAN single point, 10 runs: from 20 s (48 atoms, 9 k-points, cell with vacuum) to 99 s (144 atoms, 6 k-points, cell with vacuum) on 16 vCPUs (AMD EPYC), summing to 6.9 min.", "r²SCAN single point, 7 runs: from 23 s (24 atoms, 36 k-points) to 52 s (48 atoms, 4 k-points, cell with vacuum) on 4 vCPUs (AMD EPYC), summing to 4.2 min.", "r²SCAN single point with band energies, 4 runs (cell with vacuum): from 68 s (72 atoms, 9 k-points, bands at 16 k-points) to 5.4 min (144 atoms, 6 k-points, bands at 14 k-points) on 16 vCPUs (AMD EPYC), summing to 9.2 min.", "r²SCAN single point with band energies, 2 runs (24 atoms, bands at 1 k-point): 14 s (16 k-points) and 17 s (24 k-points) on 4 vCPUs (AMD EPYC).", "HSE06 single point, 4 runs: from 26 s (24 atoms, 16 k-points) to 70 s (48 atoms, 6 k-points, cell with vacuum) on 16 vCPUs (AMD EPYC), summing to 3.6 min.", "r²SCAN single point, 2 runs (72 atoms, cell with vacuum): 2.9 min (12 k-points) and 17 min (70 k-points) on 16 vCPUs (AMD EPYC).", "Together these used 21 vCPU-hours.", "These runs were for 6 cuts of its faces together."]}}